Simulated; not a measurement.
{"formula": "InGaSeS", "space_group": "P3m1", "property": "orbital make-up of the electronic states", "method": {"name": "r²SCAN+rVV10, with Löwdin's projections of the states", "program": "our DFT code", "known_error": "In our tests on 61 crystals, our DFT code and VASP agreed within 0.05 eV on a centre and 1 point on a share nine times in ten, but another choice of orbitals often changes a share by 10 to 60% of itself, and typically moves a centre by 0.1 eV, or by 0.3 for an early metal's d and 0.7 for a metal's p."}, "notes": ["Our DFT code projects the states on free atoms' orbitals, made orthogonal by Löwdin's method, and our own script averages over energy, so counts and shares are approximate.", "A shell's centre is the mean energy of the middle 80% of its filled states, over all its element's atoms, and its marks are the means around their 10% and 90% points. Its count includes its share of the bonds, so a formally empty shell has one too.", "Energies are from the valence-band top, and states are counted down to −17 eV. A shell may have gaps between its marks, so its centre is a mean and needn't be a level. Weight in a distant band can pull a mark far out, and the centre too.", "The shares of the highest filled and the lowest empty state are means over any states that are degenerate with them. Those within 0.3 eV can differ, since a flatter band nearby can outweigh that state.", "The rest of the states lies in shells that aren't named, such as most elements' outer s, or in no orbital, as between the atoms.", "These states are calculated without spin–orbit coupling, which would split In 5p and Se 4p."], "caution": "The crystal's structure or ground state is in some doubt; see the notes after the results.", "structure": {"cell": {"a": 3.798, "c": 8.113}, "sites": [["In", "1a", 0, 0, 0], ["Ga", "1a", 0, 0, 0.322], ["Se", "1b", "1/3", "2/3", 0.8289], ["S", "1c", "2/3", "1/3", 0.4424]], "relaxed_in": "r²SCAN+rVV10", "starting_structure": "a calculated one from the Alexandria database"}, "values": {"filled_shells": {"In 5s": {"electrons_per_atom": 1.1, "centre_eV": -5.64, "lower_mark_eV": -10.7, "upper_mark_eV": -2.3}, "In 5p": {"electrons_per_atom": 1.7, "centre_eV": null, "lower_mark_eV": null, "upper_mark_eV": -1.2}, "Ga 4s": {"electrons_per_atom": 1.1, "centre_eV": -6.83, "lower_mark_eV": -12.2, "upper_mark_eV": -2.7}, "Ga 4p": {"electrons_per_atom": 1.7, "centre_eV": null, "lower_mark_eV": null, "upper_mark_eV": -1.6}, "Se 4p": {"electrons_per_atom": 4.4, "centre_eV": -2.61, "lower_mark_eV": -5.5, "upper_mark_eV": -1.0}, "S 3p": {"electrons_per_atom": 4.5, "centre_eV": -3.51, "lower_mark_eV": -6.6, "upper_mark_eV": -1.4}}, "shares_within_0.3_eV_of_the_valence_band_top_percent": {"S 3p": 41, "Se 4p": 33, "In 5p": 9, "Ga 4p": 6, "Ga 4s": 4, "In 5s": 3, "the rest": 3}, "shares_within_0.3_eV_of_the_conduction_band_bottom_percent": {"Ga 4s": 31, "Ga 4p": 20, "Se 4p": 12, "S 3p": 8, "In 5s": 8, "In 5p": 1, "the rest": 22}, "shares_of_the_highest_filled_state_percent": {"S 3p": 46, "Se 4p": 29, "In 5p": 10, "Ga 4s": 6, "Ga 4p": 3, "In 5s": 1, "the rest": 4}, "shares_of_the_lowest_empty_state_percent": {"Ga 4s": 32, "Ga 4p": 21, "Se 4p": 12, "In 5s": 9, "S 3p": 3, "the rest": 24}}, "ground_state": {"method": "r²SCAN+rVV10", "program": "our DFT code", "energy_above_hull_meV_per_atom": 78, "magnetic_order": "none"}, "notes_on_the_results": {"notes": ["Part of In 5p lies far down, among the s bands, which pull its lower mark down to −13.0 eV, and can pull its centre too, which comes out at −4.46 eV, so neither is given as a value.", "Part of Ga 4p lies far down, among the s bands, which pull its lower mark down to −13.4 eV, and can pull its centre too, which comes out at −5.13 eV, so neither is given as a value.", "The remaining notes are on the crystal's structure and ground state.", "At its size, the gap in r²SCAN+rVV10 is typically 20 to 40% too narrow, by our tests, and can be under half the real one."]}, "run_times": {"this_property": ["Our DFT code, r²SCAN+rVV10 single point with density of states (4 atoms, 324 k-points, 2,023-point k-mesh for the density of states): 34 s on 4 vCPUs (AMD EPYC)."]}}